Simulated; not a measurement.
{"material": "amorphous Si₅₄Al₃₁P₁₅ oxide", "nominal_atomic_percent": {"Al": 10.62, "O": 65.75, "P": 5.14, "Si": 18.49}, "how_its_cells_were_made": "The learned potential PET-MAD-S 1.6 cooled 6 melts of about 102 atoms (starting temperature 3900 to 4400 K) at 86 to 97 K/ps, with its pressure corrected to DFT's, to 45% of their starting temperature, and then to 300 K in a few ps. VASP, in r²SCAN+rVV10 without spin, then relaxed each glass's atoms and volume at 0 K. Springs kept the hot anions from pairing. So fast a quench leaves more disorder than a real glass has, and the composition may really crystallise or unmix.", "cell": "Number 2 of 5. One cell's values scatter about the glass's.", "atoms_in_the_cell": {"Al": 11, "O": 67, "P": 5, "Si": 19}, "structure": {"method": "A learned potential's quench, last relaxed in r²SCAN+rVV10 by our DFT code.", "cubic_cell_side_angstrom": 11.263, "positions_angstrom": {"Al": [[10.72, 10.47, 1.01], [9.32, 1.37, 10.09], [5.93, 5.84, 0.23], [1.08, 9.89, 3.1], [2.06, 6.57, 7.23], [2.92, 10.18, 5.64], [2.27, 3.55, 10.01], [2.09, 0.77, 11.01], [6.57, 0.87, 8.35], [8.02, 10.49, 10.74], [4.44, 5.05, 3.04]], "O": [[7.14, 9.35, 5.81], [0.61, 0.84, 0.81], [1.19, 7.4, 8.44], [4.49, 2.62, 6.69], [3.37, 10.79, 0.34], [5.97, 8.56, 3.65], [9.35, 6.63, 2.39], [6.82, 3.63, 6.12], [8.04, 6.99, 6.69], [5.28, 6.13, 9.91], [6.01, 8.36, 7.97], [2.7, 10.56, 2.97], [5.09, 0.3, 2.31], [11.17, 8.42, 10.47], [0.97, 9.44, 1.29], [11.07, 3.01, 6.74], [11.23, 8.29, 3.51], [1.26, 9.72, 4.92], [0.54, 4.33, 4.6], [1.22, 2.22, 3.13], [9.66, 9.16, 1.53], [7.91, 0.5, 9.44], [4.35, 9.02, 1.5], [3.93, 8.84, 5.06], [5.61, 10.71, 8.92], [9.85, 7.44, 8.4], [0.57, 4.43, 2.01], [5.48, 4.96, 7.76], [2.8, 2.28, 11.0], [0.74, 0.79, 7.3], [8.91, 2.54, 11.24], [6.2, 0.65, 6.67], [3.67, 6.58, 8.0], [4.22, 6.73, 3.72], [7.02, 10.62, 0.85], [9.68, 11.07, 10.99], [4.9, 8.77, 10.15], [2.47, 10.07, 7.31], [10.26, 5.52, 6.46], [7.56, 6.29, 0.39], [7.29, 10.86, 3.5], [5.81, 4.42, 3.96], [0.94, 6.8, 1.08], [3.83, 0.35, 5.37], [8.33, 4.26, 1.78], [3.62, 4.38, 9.27], [1.25, 4.74, 10.7], [5.74, 2.02, 4.49], [6.34, 2.58, 8.59], [7.37, 9.11, 9.86], [2.92, 4.28, 3.33], [1.55, 4.95, 7.0], [1.62, 11.12, 9.64], [4.89, 5.32, 1.41], [10.38, 8.1, 5.95], [9.96, 2.11, 2.27], [8.02, 3.08, 4.04], [10.33, 1.87, 8.8], [10.12, 5.44, 0.23], [1.62, 7.27, 5.66], [2.54, 8.27, 10.85], [11.08, 11.12, 2.83], [8.62, 8.6, 3.87], [11.22, 9.72, 8.19], [7.3, 1.75, 1.88], [1.4, 2.76, 8.69], [5.65, 7.18, 5.7]], "P": [[0.27, 2.14, 7.92], [4.88, 7.82, 4.5], [6.68, 3.3, 4.57], [6.01, 9.29, 9.21], [4.45, 5.53, 8.77]], "Si": [[9.65, 6.95, 6.87], [3.92, 10.55, 1.98], [0.12, 1.41, 2.31], [1.39, 3.86, 3.29], [8.61, 2.68, 1.55], [0.42, 5.29, 0.66], [6.79, 7.97, 6.58], [0.27, 4.51, 6.17], [8.82, 5.66, 1.17], [0.5, 8.25, 5.14], [11.19, 8.23, 8.85], [9.68, 8.15, 2.75], [5.02, 1.32, 5.8], [1.26, 10.7, 8.14], [1.08, 8.15, 0.28], [6.72, 0.29, 2.13], [5.77, 3.4, 7.34], [7.29, 9.42, 4.19], [3.78, 9.17, 11.25]]}}, "density": {"method": "The volume that VASP's r²SCAN+rVV10 gave after the learned potential's quench.", "known_error": "It was 4% from the measured density (root mean square) in 45 oxide glasses and dense films.", "g_per_cm3": 2.39}, "thermal_conductivity": {"method": "Calculated by the harmonic theory of Allen and Feldman, in r²SCAN+rVV10 without spin, by our plane-wave PAW DFT code. That relaxed the cell's atoms again at its volume, to 0.003 eV/Å, and found its force constants by perturbation theory, at 500 eV and Γ. They were interpolated to 4×4×4 wavevectors, with the long-ranged forces of the Born charges. A mode's diffusivity sums its couplings to the others by the heat flux, and we gave that sum's delta function a Gaussian's standard deviation of 1.5 meV, which is four spacings of the lower half of the modes. The modes have Bose–Einstein statistics, and the structure is frozen at every temperature. Anharmonicity, the long free paths of sound waves, any electrons' heat and a film's interfaces are left out.", "known_error": "It usually reads low, and it failed its check on films. For about 55 bulk oxide glasses at room temperature, it gave a median 0.8 of the measured value, and 0.65 to 1.1 for eight in ten. About a quarter of those were measured as diffusivities, which we multiplied by our own heat capacities. For 19 oxide and nitride films the median was 0.8 too, but that range was 0.5 to 1.6, and it predicted the changes between one laboratory's films no better than assuming none. In–Zn and In–Ga–Zn oxides read 0.45 to 0.75, and no oxide of Hf or Zr could be checked. Other temperatures are nearly unchecked, and the cold values can be much lower still, as Si₃N₄'s was at 100 K.", "at_300_k_w_per_m_k": 0.894, "along_x_y_and_z_at_300_k_w_per_m_k": [0.863, 0.88, 0.938], "by_temperature_w_per_m_k": {"100 K": 0.455, "150 K": 0.624, "200 K": 0.743, "250 K": 0.829, "300 K": 0.894, "400 K": 0.984, "500 K": 1.04, "600 K": 1.08}}, "dielectric_response": {"method": "Perturbation theory in r²SCAN+rVV10 by our DFT code, on a shifted 2×2×2 mesh, with the ions' part from the harmonic modes at Γ. One soft mode can dominate that part in a cell.", "known_error": "These weren't themselves checked against measurements. In 356 oxide cells both constants were a median 2% above those of a method in VASP, whose static constant erred by about 25% against measured oxides. That one was 1.6 to 1.8 times too high for five of nine films with much La or Zr, and only 0.4 to 0.6 of the four highest measured constants, those of Nb₂O₅, SrTa₂O₆, LaLuO₃ and a bismuth borate.", "electronic_dielectric_constant": 2.26, "static_dielectric_constant": 4.41, "mean_born_charges_e": {"Al": 2.69, "O": -1.61, "P": 3.56, "Si": 3.17}}, "notes_on_the_results": {"remarks": ["One melt gave no relaxation. The relaxation stalled."]}, "run_times": ["r²SCAN+rVV10 relaxation, perturbation theory with a field and Allen–Feldman sums in our DFT code (102 atoms): 401 s on 16 vCPUs (AMD EPYC)."]}